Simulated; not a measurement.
{"formula": "Ca2Ir2Pt", "space_group": "Immm", "property": "plasma frequency and Fermi velocity", "method": {"name": "r²SCAN", "program": "The DFT code and BoltzTraP2 26.3.1", "known_error": "In our tests on 28 metals, its plasma frequencies missed the measured ones by 13% in the median and were mostly too high, most of all in the magnets Fe and FeSn, at 1.7 and 2.6 times the measured."}, "notes": ["BoltzTraP2 interpolated the bands from 308 irreducible k-points. The sums over the Fermi surface are at 300 K, without spin–orbit coupling. The plasma frequency is Drude's, unscreened. All electrons are taken to have one mean free path λ, which isn't calculated. Correlations that make electrons heavier are left out."], "structure": {"cell": {"a": 4.662, "b": 4.97, "c": 8.935}, "sites": [["Ca", "4i", 0, 0, 0.3055], ["Ir", "4g", 0, 0.257, 0], ["Pt", "2b", 0, 0.5, 0.5]], "relaxed_in": "r²SCAN", "starting_structure": "a calculated one from the Alexandria database"}, "values": {"plasma_frequency_eV": 5.81, "rms_fermi_velocity_1e5_m_per_s": 8.45, "resistivity_times_mean_free_path_1e-16_ohm_m2": 12.8, "lowest_plasma_frequency_eV": 1.53, "highest_plasma_frequency_eV": 7.92, "resistivity_times_mean_free_path_along_best_axis_1e-16_ohm_m2": 7.01, "resistivity_times_mean_free_path_along_worst_axis_1e-16_ohm_m2": 149}, "ground_state": {"method": "r²SCAN", "program": "dft", "energy_above_hull_meV_per_atom": 81, "magnetic_order": "none"}, "notes_on_the_results": {"notes": ["The plasma frequency is 7.92 eV along b, 6.01 along a and 1.53 along c, with a root mean square of 5.81. On their own k-mesh, these sums have 0.37 states per eV and atom at the Fermi level.", "The resistivity times λ is 7.01 × 10⁻¹⁶ Ω m² along b, 11.8 along a and 149 along c, with a harmonic mean of 12.8."]}, "run_times": {"this_property": ["r²SCAN single point with band energies, 3 runs (5 atoms, 432 k-points): from 19 s (bands at 129 k-points) to 22 s (bands at 320 k-points) on 4 vCPUs (AMD EPYC), summing to 60 s.", "BoltzTraP2, band interpolation and Boltzmann transport, 2 runs (5 atoms, 4 bands): 10 s (129 irreducible k-points) and 11 s (308 irreducible k-points) on 4 vCPUs (Intel Xeon).", "Together these used 5.4 vCPU-minutes."]}}